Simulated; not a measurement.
{"series": "Ions by the loss of CO from M(CO)5(NH3), in the gas", "what_changes": "the central atom, M", "about": "These values are gathered from the members' own records, and the series may have further members that aren't given here. A pair of members is compared in the methods that have both. The methods disagree on it if two put it in opposite orders, each by more than any stated margin, and it's otherwise too close to tell if one is within that margin. Signs are counted likewise. A percentage is null where the mean size is within the margin. Agreement between methods doesn't show that they're right.", "quantities": [{"quantity": "the threshold at 0 K of dissociative ionisation, in eV", "methods_and_checks": ["A threshold is the least energy that an electron has to bring for the parts at rest, with no barrier or resonance calculated, and a negative one means that the step gives out energy. Single points in PySCF, in a triple-zeta basis with diffuse functions (quadruple zeta for CCSD(T)), on ωB97X-D3(BJ) structures, with a shared spin–orbit shift and, unless the value is vertical, zero-point energy. A member may never have been made. Each ion has the lowest form that any start reached. Other isomers weren't searched for, and may lie lower. The check that follows covers only the members that are marked as within it. On 16 measured thresholds of dissociative ionisation (of halomethanes, three hydrides and three carbonyls), ωB97M-V is off by a mean of 0.25 eV (2.1%), which passes the limit of 3% that was set beforehand, as do its trends."], "members": [{"member": "e⁻ + Cr(CO)5(NH3) → Cr(CO)4(NH3)⁺ + CO + 2 e⁻", "note": "The methods disagree on the spin of Cr(CO)4(NH3)⁺: the doublet is lower in B2GP-PLYP-D3(BJ), by up to 0.24 eV. The relaxed Cr(CO)4(NH3)⁺ is taken as the quartet in every method. ωB97M-V lies 0.67 eV outside the other functionals' range for this value, so the main value is unsure. In smaller compounds of transition metals where it did so, CCSD(T) usually lay towards the others. Its own record has more doubts.", "ωB97M-V": 7.8, "PBE0-D3(BJ)": 8.48, "r²SCAN-D4": 9.13, "B2GP-PLYP-D3(BJ)": 10.01}, {"member": "e⁻ + W(CO)5(NH3) → W(CO)4(NH3)⁺ + CO + 2 e⁻", "note": "ωB97M-V lies 0.56 eV outside the other functionals' range for this value, so the main value is unsure. In smaller compounds of transition metals where it did so, CCSD(T) usually lay towards the others.", "ωB97M-V": 8.76, "PBE0-D3(BJ)": 9.32, "r²SCAN-D4": 9.51, "B2GP-PLYP-D3(BJ)": 9.4}], "agreement": {"margin": 0.05, "all methods": {"on_each_member's_sign": {"agree": 2, "disagree": 0}, "on_each_pair's_order": {"agree": 0, "disagree": 1}}, "PBE0-D3(BJ) against ωB97M-V": {"on_each_member's_sign": {"agree": 2, "disagree": 0}, "on_each_pair's_order": {"agree": 1, "disagree": 0}, "mean_difference": 0.62, "mean_absolute_difference_as_percent_of_the_mean_size": 7.5, "mean_absolute_difference_in_changes_between_members_as_percent_of_their_mean_size": 12.5}, "r²SCAN-D4 against ωB97M-V": {"on_each_member's_sign": {"agree": 2, "disagree": 0}, "on_each_pair's_order": {"agree": 1, "disagree": 0}, "mean_difference": 1.04, "mean_absolute_difference_as_percent_of_the_mean_size": 12.6, "mean_absolute_difference_in_changes_between_members_as_percent_of_their_mean_size": 60.4}, "B2GP-PLYP-D3(BJ) against ωB97M-V": {"on_each_member's_sign": {"agree": 2, "disagree": 0}, "on_each_pair's_order": {"agree": 0, "disagree": 1}, "mean_difference": 1.43, "mean_absolute_difference_as_percent_of_the_mean_size": 17.2, "mean_absolute_difference_in_changes_between_members_as_percent_of_their_mean_size": 163.5}}}, {"quantity": "the threshold at 0 K of dissociative attachment, with the electron on what remains, in eV", "methods_and_checks": ["A threshold is the least energy that an electron has to bring for the parts at rest, with no barrier or resonance calculated, and a negative one means that the step gives out energy. Single points in PySCF, in a triple-zeta basis with diffuse functions (quadruple zeta for CCSD(T)), on ωB97X-D3(BJ) structures, with a shared spin–orbit shift and, unless the value is vertical, zero-point energy. A member may never have been made. Each ion has the lowest form that any start reached. Other isomers weren't searched for, and may lie lower. Thresholds of attachment aren't checked against measurements."], "members": [{"member": "e⁻ + Cr(CO)5(NH3) → Cr(CO)4(NH3)⁻ + CO", "ωB97M-V": 0.47, "PBE0-D3(BJ)": 0.44, "r²SCAN-D4": 0.32, "B2GP-PLYP-D3(BJ)": 0.48}, {"member": "e⁻ + W(CO)5(NH3) → W(CO)4(NH3)⁻ + CO", "ωB97M-V": 0.54, "PBE0-D3(BJ)": 0.59, "r²SCAN-D4": 0.52, "B2GP-PLYP-D3(BJ)": 0.65}], "agreement": {"margin": 0.05, "all methods": {"on_each_member's_sign": {"agree": 2, "disagree": 0}, "on_each_pair's_order": {"agree": 1, "disagree": 0}}, "PBE0-D3(BJ) against ωB97M-V": {"on_each_member's_sign": {"agree": 2, "disagree": 0}, "on_each_pair's_order": {"agree": 1, "disagree": 0}, "mean_difference": 0.01, "mean_absolute_difference_as_percent_of_the_mean_size": 7.9, "mean_absolute_difference_in_changes_between_members_as_percent_of_their_mean_size": 114.3}, "r²SCAN-D4 against ωB97M-V": {"on_each_member's_sign": {"agree": 2, "disagree": 0}, "on_each_pair's_order": {"agree": 1, "disagree": 0}, "mean_difference": -0.085, "mean_absolute_difference_as_percent_of_the_mean_size": 16.8, "mean_absolute_difference_in_changes_between_members_as_percent_of_their_mean_size": 185.7}, "B2GP-PLYP-D3(BJ) against ωB97M-V": {"on_each_member's_sign": {"agree": 2, "disagree": 0}, "on_each_pair's_order": {"agree": 1, "disagree": 0}, "mean_difference": 0.06, "mean_absolute_difference_as_percent_of_the_mean_size": 11.9, "mean_absolute_difference_in_changes_between_members_as_percent_of_their_mean_size": 142.9}}}]}